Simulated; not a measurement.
{"formula": "La3PS2", "space_group": "Immm", "property": "relaxed structure and formation energy", "method": {"name": "r²SCAN+rVV10", "program": "dft", "known_error": "On compounds with a large volume per atom in our tests, it missed measured formation enthalpies by 0.06 eV per atom and volumes by 1.7% on average. Its competing phases and elements may have used one too. Put on one zero, their energies agreed within 0.13 meV per atom in nine of ten, but about one magnetic run in fifty ended in another state."}, "notes": ["A learned potential took the relaxation's first steps, and DFT finished it. No distortion of lower symmetry was looked for, except any that an order of spins or orbitals brings, so the crystal may be unstable against one.", "The hull is built from a list of measured and predicted phases of these elements, in the same method. Most of those were relaxed by a learned potential and then loosely by DFT, which in a few left the potential's cell as it was.", "The states at the Fermi level are averaged over about 0.1 eV.", "A label such as La1 counts that element's sites, in the structure's order.", "The formation energy is relative to double hcp La, black P (measured enthalpies usually start from red P or else from white P, which lies higher) and orthorhombic S₈.", "Our list of phases has no other structure of this formula, so none was compared."], "values": {"formation_energy_eV_per_atom": -2.296, "energy_above_hull_meV_per_atom": 0, "cohesive_energy_eV_per_atom": 6.03, "band_gap_eV": 0.0, "states_at_fermi_level_per_eV_per_atom": 0.41, "unenhanced_sommerfeld_coefficient_mJ_per_K2_per_mol_of_atoms": 0.97, "density_g_per_cm3": 5.44, "volume_Å3_per_atom": 26.05, "magnetic_order": "none", "dimensions_of_bonding": 3, "is_polar": false, "nearest_neighbours_Å": {"La–P": 2.94, "La–S": 2.96}, "neighbours": {"La1": "2 P at 2.96 Å and 4 S at 2.97 Å [LaP₂S₄ octahedron]", "La2": "2 P at 2.94 Å and 4 S (2 at 2.96 and 2 at 2.99 Å) [LaP₂S₄ octahedron]", "P": "6 La (4 at 2.94 and 2 at 2.96 Å)", "S": "6 La (2 at 2.96, 2 at 2.97 and 2 at 2.99 Å)"}, "lowest_mixture_of_other_formulas": [{"formula": "La8P3S5", "space_group": "R-3m", "share_of_atoms": 0.667, "formation_energy_eV_per_atom": -2.27, "structure_is_by_analogy": true}, {"formula": "La4PS3", "space_group": "I4/mmm", "share_of_atoms": 0.333, "formation_energy_eV_per_atom": -2.339, "structure_is_from": "Alexandria"}], "energy_above_that_mixture_meV_per_atom": -3}, "structure": {"cell": {"a": 4.194, "b": 5.924, "c": 12.578}, "sites": [["La", "2a", 0, 0, 0], ["La", "4i", 0, 0, 0.3362], ["P", "2d", 0.5, 0, 0.5], ["S", "4j", 0.5, 0, 0.1667]], "relaxed_in": "r²SCAN+rVV10", "before_relaxation": {"source": "a calculated one from the Alexandria database", "space_group": "Immm", "cell": {"a": 4.195, "b": 5.923, "c": 12.631}, "sites": [["La", "2a", 0, 0, 0], ["La", "4i", 0, 0, 0.3363], ["P", "2d", 0.5, 0, 0.5], ["S", "4j", 0.5, 0, 0.1667]]}}, "notes_on_the_results": {"notes": ["Through its 2 P and 4 S, each La shares edges with 12 La, and corners with 6 La (La–P/S–La 179 to 180°).", "The relaxed crystal is itself among the listed phases, one from Alexandria.", "No lower state came from starting with parallel spins."]}, "run_times": {"relaxation_and_ground_state": ["The learned potential PET-MAD, first guess at the structure, which DFT may not use (6 atoms): 10 s on 4 vCPUs (Intel Xeon).", "r²SCAN+rVV10 single point, 5 runs (6 atoms): from 8 s (192 k-points, light settings) to 15 s (560 k-points) on 4 vCPUs (AMD EPYC), summing to 62 s.", "r²SCAN+rVV10 relaxation (6 atoms, 243 k-points, 4 steps): 8 s on 16 vCPUs (AMD EPYC).", "r²SCAN+rVV10 single point with band energies (6 atoms, 320 k-points, bands at 235 k-points): 9 s on 16 vCPUs (AMD EPYC).", "Together these used 9.3 vCPU-minutes."]}}